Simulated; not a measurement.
{"series": "Exchange of hydroxide, oxide or water for HF, to give Sb(III) with 2 × fluoride, at a net charge of q", "what_changes": "the net charge q, by protons", "about": "These values are gathered from the members' own records, and the series may have further members that aren't given here. A pair of members is compared in the methods that have both. The methods disagree on it if two put it in opposite orders, each by more than any stated margin, and it's otherwise too close to tell if one is within that margin. Signs are counted likewise. A percentage is null where the mean size is within the margin. Agreement between methods doesn't show that they're right.", "quantities": [{"quantity": "log₁₀ K of exchange, with 12 outer waters", "methods_and_checks": ["Single points in def2-TZVPD and SMD water, with any CCSD(T) in a local approximation (DLPNO) and near its basis limit, on B3LYP-D4's structures and vibrations of the lowest forms that a learned potential proposed, at 25 °C. Any CCSD(T) has ωB97M-V's outer waters. All methods share their arrangements, which scatter by about 6 kJ/mol a solute, so small differences between members may be chance. We found too few measured constants of this sort to check it. As a rough guide, this is the check of our binding constants. Against 553 binding constants that were measured, or follow from measured constants, ωB97M-V's values with 12 outer waters were 2.5 powers of ten off on average (50% of their mean size), with a mean error of +1.8."], "members": [{"member": "q = 0", "note": "[SbF(OH)₂(H₂O)] + HF ⇌ [SbF₂(OH)(H₂O)₂]. Its record lists a doubt.", "ωB97M-V": 3.9, "PBE0-D3(BJ)": 2.1, "r²SCAN-D4": 2.2, "CCSD(T)": 2.4}, {"member": "q = −1", "note": "[SbF(OH)₃]⁻ + HF ⇌ [SbF₂(OH)₂]⁻ + H₂O.", "ωB97M-V": 6.1, "PBE0-D3(BJ)": 5.0, "r²SCAN-D4": 5.0, "CCSD(T)": 5.6}], "agreement": {"margin": 0.5, "all methods": {"on_each_member's_sign": {"agree": 2, "disagree": 0}, "on_each_pair's_order": {"agree": 1, "disagree": 0}}, "PBE0-D3(BJ) against ωB97M-V": {"on_each_member's_sign": {"agree": 2, "disagree": 0}, "on_each_pair's_order": {"agree": 1, "disagree": 0}, "mean_difference": -1.45, "mean_absolute_difference_as_percent_of_the_mean_size": 29.0, "mean_absolute_difference_in_changes_between_members_as_percent_of_their_mean_size": 31.8}, "r²SCAN-D4 against ωB97M-V": {"on_each_member's_sign": {"agree": 2, "disagree": 0}, "on_each_pair's_order": {"agree": 1, "disagree": 0}, "mean_difference": -1.4, "mean_absolute_difference_as_percent_of_the_mean_size": 28.0, "mean_absolute_difference_in_changes_between_members_as_percent_of_their_mean_size": 27.3}, "CCSD(T) against ωB97M-V": {"on_each_member's_sign": {"agree": 2, "disagree": 0}, "on_each_pair's_order": {"agree": 1, "disagree": 0}, "mean_difference": -1.0, "mean_absolute_difference_as_percent_of_the_mean_size": 20.0, "mean_absolute_difference_in_changes_between_members_as_percent_of_their_mean_size": 45.5}}}, {"quantity": "log₁₀ K of exchange, with no outer waters", "methods_and_checks": ["Single points in def2-TZVPD and SMD water, with any CCSD(T) in a local approximation (DLPNO) and near its basis limit, on B3LYP-D4's structures and vibrations of the lowest forms that a learned potential proposed, at 25 °C. Each species' form was chosen by ωB97M-V, allowing for outer waters, and so needn't be its lowest without them, or in another method. We found too few measured constants of this sort to check it. As a rough guide, this is the check of our binding constants. Against 553 binding constants that were measured, or follow from measured constants, ωB97M-V's values with no outer waters were 9.3 powers of ten off on average (185% of their mean size), with a mean error of +9.3."], "members": [{"member": "q = 0", "note": "[SbF(OH)₂(H₂O)] + HF ⇌ [SbF₂(OH)(H₂O)₂]. Its record lists a doubt.", "ωB97M-V": 4.2, "PBE0-D3(BJ)": 3.9, "r²SCAN-D4": 4.6, "LC-ωPBE-D3(BJ)": 4.0, "CCSD(T)": 2.7}, {"member": "q = −1", "note": "[SbF(OH)₃]⁻ + HF ⇌ [SbF₂(OH)₂]⁻ + H₂O.", "ωB97M-V": 10.0, "PBE0-D3(BJ)": 9.7, "r²SCAN-D4": 10.2, "LC-ωPBE-D3(BJ)": 10.3, "CCSD(T)": 9.5}], "agreement": {"margin": 0.5, "all methods": {"on_each_member's_sign": {"agree": 2, "disagree": 0}, "on_each_pair's_order": {"agree": 1, "disagree": 0}}, "PBE0-D3(BJ) against ωB97M-V": {"on_each_member's_sign": {"agree": 2, "disagree": 0}, "on_each_pair's_order": {"agree": 1, "disagree": 0}, "mean_difference": -0.3, "mean_absolute_difference_as_percent_of_the_mean_size": 4.2, "mean_absolute_difference_in_changes_between_members_as_percent_of_their_mean_size": 0.0}, "r²SCAN-D4 against ωB97M-V": {"on_each_member's_sign": {"agree": 2, "disagree": 0}, "on_each_pair's_order": {"agree": 1, "disagree": 0}, "mean_difference": 0.3, "mean_absolute_difference_as_percent_of_the_mean_size": 4.2, "mean_absolute_difference_in_changes_between_members_as_percent_of_their_mean_size": 3.4}, "LC-ωPBE-D3(BJ) against ωB97M-V": {"on_each_member's_sign": {"agree": 2, "disagree": 0}, "on_each_pair's_order": {"agree": 1, "disagree": 0}, "mean_difference": 0.05, "mean_absolute_difference_as_percent_of_the_mean_size": 3.5, "mean_absolute_difference_in_changes_between_members_as_percent_of_their_mean_size": 8.6}, "CCSD(T) against ωB97M-V": {"on_each_member's_sign": {"agree": 2, "disagree": 0}, "on_each_pair's_order": {"agree": 1, "disagree": 0}, "mean_difference": -1.0, "mean_absolute_difference_as_percent_of_the_mean_size": 14.1, "mean_absolute_difference_in_changes_between_members_as_percent_of_their_mean_size": 17.2}}}, {"quantity": "the product's shortest bond from the centre to that ligand, in Å", "methods_and_checks": ["B3LYP-D4 in C-PCM water, with no outer waters. Each species' form was chosen by ωB97M-V, allowing for outer waters, and so needn't be its lowest without them, or in another method."], "members": [{"member": "q = 0", "note": "In [SbF₂(OH)(H₂O)₂].", "B3LYP-D4": 2.014}, {"member": "q = −1", "note": "In [SbF₂(OH)₂]⁻.", "B3LYP-D4": 2.123}]}]}